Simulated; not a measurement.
{"formula": "Mn5Ge", "space_group": "Cmmm", "property": "surface energy and work function", "of": {"face": "(1 1 0)", "terminations": ["Mn, with Mn at 0.62 Å and Ge at 1.20 Å beneath it as cut", "Mn, with Mn at 0.63 Å, Mn at 1.24 Å and Ge at 1.88 Å beneath it as cut"]}, "method": {"name": "r²SCAN on a slab", "program": "dft", "known_error": "In our r²SCAN tests on four faces of Fe and Ni, work functions were 0.25 to 1.0 eV too low, and Fe's mean surface energy matched measurement; other magnets' are untested."}, "notes": ["The slab was started in the crystal's magnetic order, and no other was tried at the face.", "The surface stress is rough: in our test on one face of a metal, it went from 0.8 to 1.9 N/m with the mesh and the thickness.", "The moments are sizes, for each element's outermost atoms, however deep those lie. Each is within a sphere whose radius is about 0.4 of its atom's shortest bond, so a change in that bond at the face changes the value by that alone.", "The cut breaks 44.0 Mn–Mn (2.65 to 2.75 Å) and 17.6 Mn–Ge (2.64 to 2.75 Å) bonds per nm², for the two new faces together.", "The slab's two sides differ, so its energy and stress are their means, and any pair of numbers is in the order of the terminations.", "The slab is bare and stoichiometric. A learned potential (PET-OMat) chose its cut and starting positions, from which r²SCAN relaxed it, with its middle held. A reconstruction may have been missed, and no other thickness was tried.", "The remaining notes are on the crystal's structure and ground state.", "r²SCAN can give a metal moments that are too large, or that the real one lacks, and can choose the wrong order.", "r²SCAN's large moments on Mn made several metals' volumes over 5% too large in our tests."], "caution": "The crystal's structure or ground state is in some doubt; see the notes after the results.", "structure": {"cell": {"a": 3.9, "b": 11.036, "c": 3.883}, "sites": [["Mn", "2a", 0, 0, 0], ["Mn", "4i", 0, 0.3343, 0], ["Mn", "4j", 0, 0.1675, 0.5], ["Ge", "2c", 0.5, 0, 0.5]], "relaxed_in": "r²SCAN", "starting_structure": "a calculated one from the Alexandria database", "slab": {"atoms": 18, "thickness_A": 11.0, "surface_cell": {"a": 3.88, "b": 5.85, "gamma": 90.0}}}, "values": {"mean_surface_energy_J_per_m2": 1.7, "work_function_eV": [3.58, 3.87], "mean_tensile_surface_stress_averaged_over_directions_N_per_m": 0.6, "outer_atoms_move_out_from_slab_middle_A": [{"Mn": 0.03}, {"Mn": 0.0}], "moment_within_spheres_of_topmost_atoms_μB": [{"Mn": 4.21}, {"Mn": 4.12}], "their_moment_within_spheres_in_the_crystal_μB": [{"Mn": 3.72}, {"Mn": 3.34}]}, "ground_state": {"method": "r²SCAN", "program": "dft", "energy_above_hull_meV_per_atom": 23, "magnetic_order": "ferrimagnetic", "kind_of_order_is_decided_in_this_method": false}, "notes_on_the_results": {"notes": ["Another cut of this face gives 1.72 J/m², as the mean of its two sides.", "The remaining notes are on the crystal's structure and ground state.", "The magnetic order is undecided, since the runs disagree on how the lowest states rank.", "In its magnetic order, a distortion shifts atoms by up to 0.08 Å, which is averaged out in the structure that is given."]}, "run_times": {"this_property": ["The learned potential PET-OMat, first guess at the structure, which DFT may not use (6 atoms): 9 s on 4 vCPUs (Intel Xeon).", "The learned potential PET-OMat, screening and relaxations of candidate slabs, 3 runs (at most 96 atoms): from 32 s (1 face) to 4.1 min (13 faces) on 16 vCPUs, summing to 5.4 min.", "r²SCAN relaxation in a fixed cell (12 atoms, 100 k-points, spin-polarised, cell with vacuum, 5 steps): 41 s on 16 vCPUs (AMD EPYC).", "r²SCAN single point, 2 runs (spin-polarised): 2.0 min (12 atoms, 196 k-points, cell with vacuum) and 2.3 min (6 atoms, 2,352 k-points) on 4 vCPUs (Intel Xeon 6975P-C).", "r²SCAN single point, 5 runs (spin-polarised): from 43 s (6 atoms, 3,332 k-points) to 63 s (18 atoms, 140 k-points, cell with vacuum) on 16 vCPUs (AMD EPYC), summing to 4.6 min.", "r²SCAN relaxation in a fixed cell, 3 runs (18 atoms, spin-polarised, cell with vacuum): from 56 s (70 k-points, 6 steps) to 91 s (70 k-points, 7 steps) on 16 vCPUs (AMD EPYC), summing to 3.6 min.", "Together these used 4.1 vCPU-hours.", "These runs were for 4 cuts of its faces together."]}}